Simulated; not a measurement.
{"formula": "Sr(NO3)2", "space_group": "Pa-3", "property": "the elastic constants, and the bulk, shear and Young's moduli", "method": {"name": "small strains, starting from the crystal as relaxed in r²SCAN", "program": "VASP 6.6.1", "run_in": "r²SCAN", "as_run": ["VASP strained the relaxed crystal, in r²SCAN."], "in_general": "The cell is strained slightly along each independent direction, its atoms are relaxed, and the elastic constants are read from the stresses, in the ground state's own method and magnetic order. The moduli are Hill's means for a dense polycrystal at 0 K. They say how a perfect crystal gives at first, and nothing of when it yields or breaks. Our DFT code, VASP or ABINIT gives the forces and stresses, and our own scripts fit the constants to them. Outside our DFT code they also relax the atoms, and they correct VASP's stress for its cutoff."}, "notes": ["VASP strained the relaxed crystal, in r²SCAN."], "values": {"bulk_modulus_in_GPa": 37, "shear_modulus_in_GPa": 14, "Young's_modulus_in_GPa": 37}, "structure": {"cell": {"a": 7.769}, "sites": [["Sr", "4a", 0, 0, 0], ["N", "8c", 0.3409, 0.3409, 0.3409], ["O", "24d", 0.0277, 0.73, 0.7804]], "relaxed_in": "r²SCAN", "starting_structure": "a measured one from the Crystallography Open Database"}, "notes_on_the_results": {"notes": ["Elastic constants in GPa (atoms relaxed under strains of about 1%): C₁₁ = 48.0, C₁₂ = 31.0, C₄₄ = 19.4.", "A polycrystal, by Hill's mean: bulk modulus 36.7 GPa, shear modulus 13.9 GPa, Young's modulus 37.1 GPa, Poisson's ratio 0.33."]}, "run_times": {"this_calculation": ["The learned potential PET-OMat, finite-difference Hessian to precondition DFT's relaxation, 3 runs (36 atoms): 12 to 16 s each on 4 vCPUs (AMD EPYC), summing to 44 s.", "VASP, r²SCAN relaxation in a fixed cell for the elastic constants, 3 runs (36 atoms, 54 k-points): from 7.1 min (2 steps) to 49 min (8 steps) on 16 vCPUs, summing to 88 min.", "Together these used 24 vCPU-hours."]}}